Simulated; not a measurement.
{"formula": "CuAg3Au4", "space_group": "I4/mmm", "property": "electric field gradients and quadrupole couplings", "method": {"name": "r²SCAN", "program": "dft", "known_error": "These runs use's own PAW data, which differ from the ground state's."}, "notes": ["The gradients are for atoms at rest. Vzz is the tensor's principal value of largest size. A coupling is the size of eQVzz/h, for the isotope's tabulated quadrupole moment Q (Stone, IAEA, INDC(NDS)-0833, 2021). A site's number counts its element's sites in the structure's order.", "Spin–orbit coupling is left out, which can move the gradients at and beside Au. In our tests it moved some heavy elements' by next to nothing, and Bi's in Bi₂Se₃ by over half."], "caution": "Some of these results are doubtful; see the notes after them.", "values": {"sites": {"Cu": {"Vzz_1e21_V_per_m2": -0.85, "asymmetry": 0.0, "isotope": "63Cu", "quadrupole_coupling_size_MHz": 4.53, "highest_NQR_line_MHz": 2.27}, "Ag1": {"Vzz_1e21_V_per_m2": -2.83, "asymmetry": 0.0}, "Ag2": {"Vzz_1e21_V_per_m2": -2.31, "asymmetry": 0.0}, "Au": {"Vzz_1e21_V_per_m2": 6.12, "asymmetry": 0.25, "Vzz_axis": "along c", "isotope": "197Au", "quadrupole_coupling_size_MHz": 80.9, "highest_NQR_line_MHz": 40.9}}}, "structure": {"cell": {"a": 4.06, "c": 16.197}, "sites": [["Cu", "2a", 0, 0, 0], ["Ag", "2b", 0, 0, 0.5], ["Ag", "4e", 0, 0, 0.2502], ["Au", "8g", 0, 0.5, 0.1202]], "relaxed_in": "r²SCAN", "starting_structure": "a calculated one from the Alexandria database"}, "ground_state": {"method": "r²SCAN", "program": "dft", "energy_above_hull_meV_per_atom": 23, "magnetic_order": "none"}, "notes_on_the_results": {"notes": ["At Au, a coarser mesh of k-points changes the gradient by 6%.", "By Löwdin's projections in the DFT code, Au's d orbitals hold 9.78 electrons, and dxy + dx²−y² − (dxz + dyz)/2 − dz² is −0.01, with z along the axis of Vzz. These counts move charge from anions to cations, so they compare only between sites with like neighbours, and to about 0.03 electron. A positive imbalance makes Vzz more positive, but uneven p orbitals, which aren't counted, often outweigh it.", "The gradient at Au is less sure than the known error says. Those of linear gold(I) were 11 to 38% too small, and those of square-planar gold(III) up to 1.9 mm/s off, most of all where the measured one is near zero.", "At Cu, Ag1 and Ag2, a coarser mesh of k-points may change the gradient by up to a quarter, or by 0.04 × 10²¹ V/m² where it is small."]}, "run_times": {"this_property": ["r²SCAN single point with electric field gradients (8 atoms, 3,087 k-points): 48 s on 4 vCPUs (Intel Xeon).", "r²SCAN single point with electric field gradients on a coarser k-mesh as a check (8 atoms, 1,600 k-points): 81 s on 4 vCPUs (Intel Xeon).", "r²SCAN single point (8 atoms, 675 k-points): 26 s on 4 vCPUs (AMD EPYC).", "Together these used 10 vCPU-minutes."]}}